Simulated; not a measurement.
{"formula": "Sr2Pd3GaSn4", "space_group": "P-4m2", "property": "electric field gradients and quadrupole couplings", "method": {"name": "r²SCAN", "program": "our DFT code", "known_error": "In our tests on 74 crystals, 83 quadrupole couplings of various elements lay typically 10% from the measured ones, and within 25% four times in five, though small ones can be far off."}, "notes": ["The gradients are for atoms at rest. Vzz is the tensor's principal value of largest size. A coupling is the size of eQVzz/h, for the isotope's tabulated quadrupole moment Q (Stone, IAEA, INDC(NDS)-0833, 2021). A site's number counts its element's sites in the structure's order.", "Spin–orbit coupling is left out, which can move the gradients at and beside Sn. In our tests it moved some heavy elements' by next to nothing, and Bi's in Bi₂Se₃ by over half."], "caution": "Some of these results are doubtful; see the notes after them.", "values": {"sites": {"Sr": {"Vzz_1e21_V_per_m2": 2.61, "asymmetry": 0.69, "isotope": "87Sr", "quadrupole_coupling_size_MHz": 19.3, "highest_NQR_line_MHz": 3.08}, "Pd1": {"Vzz_1e21_V_per_m2": -2.07, "asymmetry": 0.0, "isotope": "105Pd", "quadrupole_coupling_size_MHz": 33.1, "highest_NQR_line_MHz": 9.93}, "Pd2": {"Vzz_1e21_V_per_m2": -2.25, "asymmetry": 0.01, "isotope": "105Pd", "quadrupole_coupling_size_MHz": 35.8, "highest_NQR_line_MHz": 10.7}, "Ga": {"Vzz_1e21_V_per_m2": -4.5, "asymmetry": 0.0, "Vzz_axis": "along c", "isotope": "69Ga", "quadrupole_coupling_size_MHz": 18.6, "highest_NQR_line_MHz": 9.31}, "Sn1": {"Vzz_1e21_V_per_m2": -12.9, "asymmetry": 0.0}, "Sn2": {"Vzz_1e21_V_per_m2": -10.9, "asymmetry": 0.0}, "Sn3": {"Vzz_1e21_V_per_m2": 5.1, "asymmetry": 0.24}}}, "structure": {"cell": {"a": 4.571, "c": 11.26}, "sites": [["Sr", "2g", 0, 0.5, 0.2487], ["Pd", "1a", 0, 0, 0], ["Pd", "2g", 0, 0.5, 0.6288], ["Ga", "1b", 0.5, 0.5, 0], ["Sn", "1c", 0.5, 0.5, 0.5], ["Sn", "1d", 0, 0, 0.5], ["Sn", "2g", 0, 0.5, 0.8646]], "relaxed_in": "r²SCAN", "starting_structure": "a calculated one from the Alexandria database"}, "ground_state": {"method": "r²SCAN", "program": "our DFT code", "energy_above_hull_meV_per_atom": 35, "magnetic_order": "none"}, "notes_on_the_results": {"notes": ["By Löwdin's projections, Ga's p orbital along the axis of Vzz holds 0.79 electrons, and the two across it 0.71 each on average. These counts move charge from anions to cations, so they compare only between sites with like neighbours, and to about 0.03 electron. In our tests an imbalance of under 0.2 electron followed the gradient poorly.", "The gradient at Pd1 and Pd2 is what is left of large parts that cancel. In our repeats of gradients over 0.3 × 10²¹ V/m² that passed our other checks, our DFT code's and VASP's sizes differed by over a quarter at 3 of 36 sites of Pd and 12 of 55 of Pt.", "At Sr, Pd1, Pd2, Sn1, Sn2 and Sn3, a coarser mesh of k-points may change the gradient by up to a quarter, or by 0.04 × 10²¹ V/m² where it is small."]}, "run_times": {"this_property": ["Our DFT code, r²SCAN single point with electric field gradients (10 atoms, 1,620 k-points): 30 s on 16 vCPUs (AMD EPYC).", "Our DFT code, r²SCAN single point with electric field gradients (10 atoms, 784 k-points): 79 s on 4 vCPUs (AMD EPYC).", "Our DFT code, r²SCAN single point (10 atoms, 384 k-points): 45 s on 4 vCPUs (AMD EPYC).", "Together these used 16 vCPU-minutes."]}}